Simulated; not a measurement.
{"formula": "Eu2In", "space_group": "Pnma", "property": "surface energy and work function", "of": {"face": "(1 0 1)", "termination": "In, with Eu at 0.33 Å and 2 Eu at 0.62 Å beneath it as cut"}, "method": {"name": "r²SCAN on a slab", "program": "dft", "known_error": "In our r²SCAN tests on four faces of Fe and Ni, work functions were 0.25 to 1.0 eV too low, and Fe's mean surface energy matched measurement; other magnets' are untested."}, "notes": ["The slab was started in the crystal's magnetic order, and no other was tried at the face.", "The surface stress is rough: in our test on one face of a metal, it went from 0.8 to 1.9 N/m with the mesh and the thickness.", "The moments are sizes, for each element's outermost atoms, however deep those lie. Each is within a sphere whose radius is about 0.4 of its atom's shortest bond, so a change in that bond at the face changes the value by that alone.", "The cut breaks 17.5 Eu–In (3.31 to 3.90 Å) and 11.6 Eu–Eu (3.69 to 3.78 Å) bonds per nm², for the two new faces together.", "The slab is bare and stoichiometric. A learned potential (PET-OMat) chose its cut and starting positions, from which r²SCAN relaxed it, with its middle held. A reconstruction may have been missed, and no other thickness was tried.", "The remaining notes are on the crystal's structure and ground state.", "r²SCAN puts Eu's filled 4f levels too high, which narrows the gap of a compound of divalent Eu or closes it, and its volume can be 5% too small.", "r²SCAN can choose the wrong magnetic order in a metal."], "caution": "The crystal's structure or ground state is in some doubt; see the notes after the results.", "structure": {"cell": {"a": 7.241, "b": 5.487, "c": 10.211}, "sites": [["Eu", "4c", 0.0239, 0.25, 0.2067], ["Eu", "4c", 0.1886, 0.25, 0.577], ["In", "4c", 0.2263, 0.25, 0.9004]], "relaxed_in": "r²SCAN", "starting_structure": "a measured one from the Crystallography Open Database", "slab": {"atoms": 24, "thickness_A": 11.8, "surface_cell": {"a": 5.49, "b": 12.52, "gamma": 90.0}}}, "values": {"surface_energy_J_per_m2": 0.7, "work_function_eV": 3.01, "tensile_surface_stress_averaged_over_directions_N_per_m": 0.2, "outer_atoms_move_out_from_slab_middle_A": {"In": -0.21}, "moment_within_spheres_of_topmost_atoms_μB": {"Eu": 7.06}, "their_moment_within_spheres_in_the_crystal_μB": {"Eu": 7.02}}, "ground_state": {"method": "r²SCAN", "program": "dft", "energy_above_hull_meV_per_atom": 0, "magnetic_order": "antiferromagnetic"}, "notes_on_the_results": {"notes": ["Another cut of this face gives 0.67 J/m².", "The remaining notes are on the crystal's structure and ground state.", "Its volume ends 5% smaller than in the measured structure from which it began, which is beyond the usual error.", "Learned potentials relaxed some other structures of this formula and put them higher, and DFT didn't calculate them, so one may still be lower."]}, "run_times": {"this_property": ["The learned potential PET-OMat, first guess at the structure, which DFT may not use (12 atoms): 13 s on 4 vCPUs (AMD EPYC).", "The learned potential PET-OMat, screening and relaxations of candidate slabs, 4 runs (at most 96 atoms): from 31 s (1 face) to 4.8 min (14 faces) on 16 vCPUs (AMD EPYC), summing to 7.6 min.", "r²SCAN relaxation in a fixed cell, 5 runs (24 atoms, spin-polarised, cell with vacuum): from 2.2 min (35 k-points, 5 steps) to 4.6 min (28 k-points, 8 steps) on 16 vCPUs (AMD EPYC), summing to 15 min.", "r²SCAN single point, 8 runs (spin-polarised): from 89 s (12 atoms, 540 k-points) to 3.6 min (24 atoms, 50 k-points, cell with vacuum) on 16 vCPUs (AMD EPYC), summing to 20 min.", "Together these used 12 vCPU-hours.", "These runs were for 5 cuts of its faces together."]}}